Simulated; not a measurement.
{"formula": "YAuGe", "space_group": "P6_3mc", "property": "relaxed structure and ground state", "method": {"name": "PBEsol", "program": "dft", "in_general": "The crystal is relaxed with density functional theory in a plane-wave PAW code, using PBEsol, a GGA functional, with spin. DFT starts from a learned potential's guess (PET-MAD or PET-OMat) where that lies near the starting structure, and from the starting structure too where the guess goes far. A few collinear magnetic orders are tried wherever a moment survives, and the relaxation keeps the starting symmetry unless such an order lowers it. All this is at 0 K, for perfectly ordered crystals, without zero-point energy, spin–orbit coupling, a Hubbard U or long-range dispersion forces."}, "values": {"volume_Å3_per_atom": 20.28, "density_g_per_cm3": 9.78, "formation_energy_eV_per_atom": -0.908, "band_gap_eV": 0.0, "magnetic_order": "none"}, "structure": {"cell": {"a": 4.413, "c": 7.216}, "sites": [["Y", "2a", 0, 0, 0], ["Au", "2b", "1/3", "2/3", 0.2123], ["Ge", "2b", "1/3", "2/3", 0.7922]], "relaxed_in": "PBEsol", "starting_structure": "a measured one from the Crystallography Open Database", "before_relaxation": {"space_group": "P6_3mc", "cell": {"a": 4.41, "c": 7.309}, "sites": [["Y", "2a", 0, 0, 0], ["Au", "2b", "1/3", "2/3", 0.2159], ["Ge", "2b", "1/3", "2/3", 0.7909]]}}, "measured": ["Measured at an unlisted temperature: a = 4.410 Å and c = 7.309 Å (Schnelle et al., Journal of Physics Condensed Matter, 1997; COD 1510171). The relaxed volume is 1.1% smaller. In the measured cell, the relaxed fractional coordinates put every atom within 0.03 Å of its measured place."], "notes_on_the_results": {"notes": ["Relaxed YAuGe: space group P6_3mc, 6 atoms in the primitive cell, 20.28 Å³ per atom, 9.78 g/cm³", "Neighbours: Y has 6 Ge (3 at 2.96 and 3 at 3.31 Å), 6 Au (3 at 2.97 and 3 at 3.29 Å) and 2 Y at 3.61 Å. Au has 4 Ge (3 at 2.61 and 1 at 3.03 Å) and 6 Y (3 at 2.97 and 3 at 3.29 Å). Ge has 4 Au (3 at 2.61 and 1 at 3.03 Å) and 6 Y (3 at 2.96 and 3 at 3.31 Å).", "Formation energy: −0.908 eV per atom, from hcp Y (space group P6_3/mmc), fcc Au (space group Fm-3m) and Ge (space group Fd-3m).", "Magnetism: no moments. No lower state came from starting with parallel spins.", "Band gap (PBEsol): none, as the valence and conduction bands overlap, by at least 0.48 eV. The density of states at the Fermi level, averaged over about 0.1 eV, is 0.15 per eV per atom."]}, "run_times": {"this_calculation": ["PBEsol single point, 5 runs (6 atoms): from 8 s (320 k-points, light settings) to 16 s (847 k-points) on 4 vCPUs (Intel Xeon), summing to 59 s.", "PBEsol relaxation (6 atoms, 405 k-points, 7 steps): 25 s on 4 vCPUs (Intel Xeon).", "PBEsol single point with band energies, 3 runs (6 atoms, 486 k-points): from 13 s (bands at 13 k-points) to 39 s (bands at 470 k-points) on 4 vCPUs (Intel Xeon), summing to 79 s.", "Together these used 11 vCPU-minutes."]}}